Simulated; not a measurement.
{"formula": "La2Ni4PdP3", "space_group": "P-4m2", "property": "orbital make-up of the electronic states", "method": {"name": "r²SCAN, with Löwdin's projections of the states", "program": "our DFT code", "known_error": "In our tests on 61 crystals, our DFT code and VASP agreed within 0.05 eV on a centre and 1 point on a share nine times in ten, but another choice of orbitals often changes a share by 10 to 60% of itself, and typically moves a centre by 0.1 eV, or by 0.3 for an early metal's d and 0.7 for a metal's p."}, "notes": ["Our DFT code projects the states on free atoms' orbitals, made orthogonal by Löwdin's method, and our own script averages over energy, so counts and shares are approximate.", "A shell's centre is the mean energy of the middle 80% of its filled states, over all its element's atoms, and its marks are the means around their 10% and 90% points. Its count includes its share of the bonds, so a formally empty shell has one too.", "Energies are from the Fermi level, and states are counted down to −12 eV, or −17 for La 5d and P 3p. A shell may have gaps between its marks, so its centre is a mean and needn't be a level. Weight in a distant band can pull a mark far out, and the centre too.", "Densities of states are of both spins, and are converged to about 5%, except beside narrow peaks and in dips. Those at the Fermi level are averaged over about 0.1 eV, so beside a steep edge they take in its tail.", "The rest of the states lies in shells that aren't named, such as most elements' outer s, or in no orbital, as between the atoms. Most metals' empty p shells aren't projected on, so their neighbours' counts and shares take in part of that weight.", "The d shell of La is wide enough to take in part of the neighbours' states, so its weight in the filled states and at the Fermi level can be too high.", "The f shell of La is empty in the free atom, so its count is mixed in from other states, and its weight in the filled states and at the Fermi level depends much on the projection."], "structure": {"cell": {"a": 4.063, "c": 9.546}, "sites": [["La", "2g", 0, 0.5, 0.2479], ["Ni", "1a", 0, 0, 0], ["Ni", "1b", 0.5, 0.5, 0], ["Ni", "2g", 0, 0.5, 0.64], ["Pd", "1c", 0.5, 0.5, 0.5], ["P", "1d", 0, 0, 0.5], ["P", "2g", 0, 0.5, 0.877]], "relaxed_in": "r²SCAN", "starting_structure": "a calculated one from the Alexandria database"}, "values": {"filled_shells": {"La 5d": {"electrons_per_atom": 2.3, "centre_eV": null, "lower_mark_eV": null, "upper_mark_eV": -0.5}, "La 4f": {"electrons_per_atom": 0.2, "centre_eV": -2.12, "lower_mark_eV": -5.3, "upper_mark_eV": -0.3}, "Ni 3d": {"electrons_per_atom": 8.9, "centre_eV": -1.96, "lower_mark_eV": -3.9, "upper_mark_eV": -0.6}, "Pd 4d": {"electrons_per_atom": 9.3, "centre_eV": -3.23, "lower_mark_eV": -4.9, "upper_mark_eV": -0.9}, "P 3p": {"electrons_per_atom": 3.8, "centre_eV": -4.2, "lower_mark_eV": -5.9, "upper_mark_eV": -1.1}}, "states_at_the_fermi_level_per_eV_per_atom": 0.65, "mean_states_per_eV_per_atom_in_ranges_from_the_fermi_level": {"−1.5 to 0 eV": 1.11, "−0.3 to 0 eV": 0.78, "0 to 0.3 eV": 0.51, "0 to 1.5 eV": 0.39}, "shares_at_the_fermi_level_percent": {"Ni 3d": 49, "P 3p": 19, "La 5d": 15, "Pd 4d": 6, "La 4f": 3, "the rest": 8}, "states_at_the_fermi_level_per_eV_per_atom_of_its_element": {"La 5d": 0.48, "La 4f": 0.096, "Ni 3d": 0.79, "Pd 4d": 0.37, "P 3p": 0.41}}, "ground_state": {"method": "r²SCAN", "program": "our DFT code", "energy_above_hull_meV_per_atom": 101, "magnetic_order": "none"}, "notes_on_the_results": {"notes": ["Part of La 5d lies far down, among the s bands, which pull its lower mark down to −9.0 eV, and can pull its centre too, which comes out at −3.17 eV, so neither is given as a value.", "Within 1.5 eV of the Fermi level the density of states, per eV and atom and averaged over about 0.1 eV, is highest (1.93) at −1.45 eV. It stays above half of that from −2.48 to −1.07 eV, which reaches beyond those 1.5 eV. Within 1.5 eV of the Fermi level it is lowest (0.28) at +0.85 eV."]}, "run_times": {"this_property": ["Our DFT code, r²SCAN single point with density of states (10 atoms, 324 k-points, 1,792-point k-mesh for the density of states): 33 s on 16 vCPUs (AMD EPYC)."]}}